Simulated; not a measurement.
{"formula": "Sb2Te3", "space_group": "C2/m", "property": "point defect", "of": {"defect": "interstitial Sb"}, "method": {"name": "r²SCAN+rVV10 supercell at one k-point, searched from several starting structures in PBEsol, corrected for its size, and set against HSE06's band edges", "program": "VASP 6.6.1, with our DFT code for the band edges and the permittivity, and pydefect 0.10.1 for the correction", "known_error": "This sort of defect wasn't checked systematically, but donors' levels deeper than 0.1 eV were 0.4 eV from measured ones on average, and anion vacancies' 0.6 eV; formation energies were 0.5 eV off for Schottky and Frenkel pairs, nearly all in halides, and a like calculation of neutral oxygen vacancies was 0.8 eV off."}, "notes": ["Each charge's spin was chosen in PBEsol, at a k-point that splits degenerate levels, so a higher one may be the true one. Only its likeliest places were calculated, so a lower one may have been missed. Only the nearest neighbours are listed, so longer bonds may be left out.", "The remaining notes are on the crystal's structure and ground state.", "Without spin–orbit coupling, a narrow gap in r²SCAN+rVV10 of a compound of Sb, Te, Hg or Tl can be too wide as well as too narrow.", "With spin–orbit coupling a gap in r²SCAN+rVV10 is usually too narrow, so it needn't be nearer the real one than the gap without."], "caution": "Some of these results are doubtful; see the notes after them.", "structure": {"cell": {"a": 15.457, "b": 4.247, "c": 10.175, "beta": 95.4}, "sites": [["Sb", "4i", 0.0185, 0, 0.2855], ["Sb", "4i", 0.2352, 0, 0.6837], ["Te", "4i", 0.1698, 0, 0.1454], ["Te", "4i", 0.3638, 0, 0.5035], ["Te", "4i", 0.427, 0, 0.1381]], "relaxed_in": "r²SCAN+rVV10", "starting_structure": "a calculated one from the Materials Project"}, "values": {"host_band_gap_eV": 0.52, "stable_charges": [3, 1], "further_charges_may_be_stable": true, "transition_levels": [{"charges": "+3/+1", "above_valence_band_eV": 0.23, "below_conduction_band_eV": 0.29}], "formation_energy_with_fermi_level_at_valence_band_top_eV": {"+3": 0.53, "+2": 0.85, "+1": 0.98}, "formation_energy_with_fermi_level_in_mid_gap_eV": 1.24, "growth_for_these_energies": {"favours_the_defect": "most", "chemical_potentials_from_elements_at_0_K_eV": {"Sb": -0.24}, "in_equilibrium_with": ["solid Sb₈Te₉"]}, "capture_of_a_carrier": {"charge_before": 2, "captures": "hole", "zero_phonon_line_eV": 0.33, "relaxation_energy_eV": 0.15, "mean_phonon_energy_meV": 10, "huang_rhys_factor": 15.3, "classical_barrier_to_nonradiative_capture_eV": 0.05, "emission_peak_if_radiative_eV": null, "emission_width_at_300_K_eV": null}}, "ground_state": {"method": "r²SCAN+rVV10", "program": "our DFT code", "energy_above_hull_meV_per_atom": 35, "magnetic_order": "none"}, "notes_on_the_results": {"notes": ["From another starting structure this defect rearranged the whole cell, so a lower form exists, its energies are upper limits, and its levels may be wrong.", "Charges from +3 to +1 were calculated, in a supercell of 50 atoms whose images lie 10.2 Å apart. There, at one mean-value k-point, away from Γ, VASP relaxed 13 defect structures with PBEsol, and then, with r²SCAN+rVV10, the best at each charge that the defect held. A relaxation stops, often at its first step in the second functional, once it is predicted to gain under 4 meV more in the first or 8 meV in the second, and that gain is counted. One that runs out of steps may have up to 50 meV left. The size correction (after Kumagai and Oba) uses a static permittivity of 17 to 183 by axis, from our DFT code's perturbation theory with r²SCAN. That functional gives this crystal a direct gap of only 0.43 eV, so the permittivity is a rough one, from a coarse k-mesh that avoids the points of high symmetry.", "Aligned by the mean electrostatic potential, HSE06's valence-band top lies 0.12 eV below r²SCAN+rVV10's, and its conduction-band bottom 0.09 eV above r²SCAN+rVV10's, whose gap is 0.30 eV with the supercell's settings. These values leave out spin–orbit coupling, which narrows the ground state's gap by 0.11 eV. Unless it is said below, a deep level stays put while those edges move, so its depth changes by that edge's shift.", "The level (+3/+1) takes more than one electron at once (negative U), and there the charge +2 lies 0.10 eV higher.", "At a charge of +3, it has 6 Te at 2.98 to 3.01 Å and 2 Sb at 3.59 Å, and 2 Sb atoms have moved 0.7 Å away from it. At a charge of +1, it has 6 Te at 3.00 to 3.09 Å, and 2 Sb atoms have moved 0.9 Å away from it.", "These energies put the crystal 5 meV per atom above its competing phases of other formulas, which is within the functional's error, so it is taken as level with them, which narrows the chemical potentials' range or fixes them. From its element at 0 K, whatever else that would form, it costs 0.24 eV less.", "At a charge of +2 the defect can capture a hole from the valence-band top, which frees 0.33 eV. The atoms then move, by 3.3 amu^½ Å in mass-weighted distance, and give 0.15 eV to phonons, so the emission peaks at 0.18 eV. Of that relaxation, 0.06 eV is the correction for the cell's size, mostly for the ions' polarisation beyond it. The motion and its forces are only those within the cell. By the forces that set off that motion, the phonons' mean energy is 10 meV, and so the Huang–Rhys factor is 15. That makes the band 0.09 eV wide at half its height in the cold, and 0.21 eV at 300 K. The two states' parabolas cross 0.05 eV up, which is the classical barrier to capture without light. Any error in HSE06's gap passes into these energies. This capture is at the level (+3/+2), 0.33 eV above the valence-band top and 0.19 eV below the conduction-band bottom. That isn't among the levels above, since the state at a charge of +2 misses being stable by 0.10 eV where it comes nearest. In that state, with one unpaired electron, it has 6 Te at 2.96 to 3.06 Å and 2 Sb at 3.60 Å, and 2 Sb atoms have moved 0.7 Å away from it. Stiff modes rule the phonons' mean energy, so the Huang–Rhys factor is a lower bound. By these energies so much of what the capture frees goes to phonons that it would hardly give light, so its peak and width are only for information. In our tests in GaN, this method's emission peaks were 0.15 to 0.9 eV too low.", "At a charge of +3 and +1 at least one starting structure didn't settle, or rearranged the whole cell, and is left out. No run was made at a negative charge, since the search stops where PBEsol shows no level of the defect's own for more electrons, so such a state isn't ruled out. That near the valence-band top, and at so high a charge, (+3/+1) may not lie in the gap at all, given the error of the correction for the cell's size. The search stops at a charge of +3, though the defect has more electrons to lose. So a level may be missing, and the formation energy too high where the Fermi level is low.", "No charge more negative than +1 was calculated. The defect may rearrange again to take more carriers, so which of those are stable isn't known.", "These numbers aren't settled, and are only for information. With the Fermi level at the valence-band top, the formation energy came out at 1.50 eV at a charge of 0. Counted from the valence-band top, the runs put the level (+1/0) at 0.52 eV.", "The remark that a lower form exists rests on a run at a charge of +5, beyond the charges that were calculated here. So a further charge may be stable, but that doesn't show a lower form at any of these.", "The remaining notes are on the crystal's structure and ground state.", "The crystal lies 35 meV per atom above another structure of this formula, a measured one (COD 9007590) in space group R-3m, whose strongest bonds, judged by their lengths, form layers."]}, "run_times": {"this_property": ["Our DFT code, r²SCAN single point, 2 runs (10 atoms): 9 s (36 k-points) and 16 s (120 k-points) on 4 vCPUs (AMD EPYC).", "Our DFT code, r²SCAN single point with band energies, 4 runs (10 atoms, 81 k-points): from 7 s (bands at 68 k-points) to 13 s (bands at 132 k-points) on 16 vCPUs (AMD EPYC), summing to 39 s.", "Our DFT code, r²SCAN single point with band energies, 3 runs (10 atoms): from 7 s (60 k-points, bands at 4 k-points) to 18 s (81 k-points, bands at 30 k-points) on 4 vCPUs (AMD EPYC), summing to 38 s.", "Our DFT code, HSE06 single point with band energies (10 atoms, 60 k-points, bands at 11 k-points): 5.7 min on 16 vCPUs (AMD EPYC).", "Our DFT code, r²SCAN DFPT permittivity and Born charges with their ground state (10 atoms, 30 k-points): 2.9 min on 16 vCPUs (AMD EPYC).", "Our DFT code, r²SCAN DFPT Γ-point phonons with their ground state (10 atoms, 30 k-points): 6.9 min on 16 vCPUs (AMD EPYC).", "pydefect, finite-size charge corrections, 18 runs: 2 to 3 s each on 4 vCPUs, summing to 48 s.", "Its runs, timed or not, include those on the perfect crystal, and any on an element, but not those behind its hull of competing phases."]}}